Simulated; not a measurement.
{"formula": "CsCoCl3·2H2O", "space_group": "Pcca", "property": "surface energy and band edges", "of": {"face": "(1 0 0)", "termination": "half a plane of CsCl, with H at 0.66 Å beneath it as cut"}, "method": {"name": "r²SCAN+U (U = 2.3 eV on Co) on a slab, with HSE06 for the band edges that are marked so", "program": "dft", "known_error": "Magnets with a gap are untested, and on ten faces of other crystals ionisation energies were on average 0.8 eV too low in r²SCAN and 0.4 eV off in HSE06, and up to 1.7 and 1.1 too low. No slab in those tests had a U."}, "notes": ["The slab was started in the crystal's magnetic order, and no other was tried at the face.", "The band edges are the crystal's own, and leave out the face's states in the gap.", "The moments are sizes, for each element's outermost atoms, however deep those lie. Each is within a sphere whose radius is about 0.4 of its atom's shortest bond, so a change in that bond at the face changes the value by that alone.", "The cut leaves half of one plane on each side, and a face that ends in a whole plane can have very different values.", "The slab is bare and stoichiometric. A learned potential (PET-OMat) chose its cut and starting positions, from which r²SCAN+U relaxed it, with its middle held. A reconstruction may have been missed.", "The remaining notes are on the crystal's structure and ground state.", "In our tests on five chlorides and bromides, the gap in r²SCAN with a U was up to 1.5 eV too narrow.", "r²SCAN+U can choose the wrong magnetic order, or give one to a crystal that really has none."], "caution": "Some of these results are doubtful; see the notes after them.", "structure": {"cell": {"a": 8.841, "b": 7.208, "c": 11.461}, "sites": [["Cs", "4d", 0.25, 0, 0.1476], ["Co", "4c", 0, 0.4779, 0.25], ["O", "8f", 0.0653, 0.3097, 0.8652], ["H", "8f", 0.0201, 0.3162, 0.9429], ["H", "8f", 0.1748, 0.3025, 0.8777], ["Cl", "4e", 0.25, 0.5, 0.1521], ["Cl", "8f", 0.0868, 0.241, 0.389]], "relaxed_in": "r²SCAN+U (U = 2.3 eV on Co)", "starting_structure": "a calculated one from the Materials Cloud three-dimensional crystals database, as copied in the data set Massive Atomic Diversity", "slab": {"atoms": 132, "thickness_A": 26.5, "surface_cell": {"a": 7.21, "b": 11.46, "gamma": 90.0}}}, "values": {"surface_energy_J_per_m2": 0.24, "ionisation_energy_eV": 6.41, "electron_affinity_eV": 2.84, "ionisation_energy_hse06_eV": 6.92, "electron_affinity_hse06_eV": 2.25, "gap_at_face_eV": 3.4, "filled_surface_states_above_valence_top_eV": 0.18, "tensile_surface_stress_averaged_over_directions_N_per_m": 0.3, "outer_atoms_move_out_from_slab_middle_A": {"Cs": -0.25, "Cl": -0.09}, "moment_within_spheres_of_topmost_atoms_μB": {"Co": 2.6}, "their_moment_within_spheres_in_the_crystal_μB": {"Co": 2.61}}, "ground_state": {"method": "r²SCAN+U", "program": "dft", "energy_above_hull_meV_per_atom": 0, "magnetic_order": "antiferromagnetic"}, "notes_on_the_results": {"notes": ["Relaxing moves H atoms by up to 1.1 Å, so the values are of a face that has rearranged, and may no longer end as it was cut.", "In HSE06 the crystal and the slab may have their open shells in different states, so its band edges are less sure.", "The cut breaks 7.3 Cs–Cl (3.47 to 3.73 Å), 2.4 Co–Cl (2.48 Å) and 2.4 Cs–O (3.57 Å) bonds per nm², besides 4.8 H–Cl (2.16 Å) and 2.4 Cs–O (3.72 Å) contacts, for the two new faces together.", "In the slab's middle, the orbitals that have a U started from the crystal's own filling. Near its faces they went on from a thinner slab's, which had started from that too. The free atoms were slightly shaken. Some or all of the outer Co ions ended in another filling than the crystal's. The outer ions' other fillings weren't searched, and one may lie lower.", "Another cut of this face gives 0.24 J/m², as the mean of its two sides."]}, "run_times": {"this_property": ["The learned potential PET-OMat, first guess at the structure, which DFT may not use (44 atoms): 23 s on 4 vCPUs (AMD EPYC).", "The learned potential PET-OMat, screening and relaxations of candidate slabs, 4 runs: from 3.6 min (at most 96 atoms, 1 face) to 16 min (at most 200 atoms, 6 faces) on 16 vCPUs, summing to 34 min.", "r²SCAN+U relaxation in a fixed cell, 11 runs (spin-polarised): from 71 s (44 atoms, 6 k-points, cell with vacuum, 6 steps) to 15 min (132 atoms, 4 k-points, cell with vacuum, 6 steps) on 16 vCPUs (Intel Xeon), summing to 56 min.", "r²SCAN+U single point, 15 runs (spin-polarised): from 25 s (44 atoms, 18 k-points) to 9.7 min (132 atoms, 6 k-points, cell with vacuum) on 16 vCPUs, summing to 34 min.", "r²SCAN+U single point with band energies, 6 runs (spin-polarised): from 16 s (44 atoms, 12 k-points, bands at 1 k-point) to 9.2 min (132 atoms, 6 k-points, bands at 17 k-points, cell with vacuum) on 16 vCPUs (Intel Xeon), summing to 27 min.", "HSE06 single point (44 atoms, 8 k-points, spin-polarised): 90 s on 32 vCPUs (Intel Xeon).", "HSE06 single point, 3 runs (4 k-points, spin-polarised, cell with vacuum): from 3.9 min (44 atoms) to 17 min (88 atoms) on 16 vCPUs (Intel Xeon), summing to 33 min.", "Together these used 50 vCPU-hours.", "These runs were for 4 cuts of its faces together."]}}